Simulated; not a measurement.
{"reaction": "Ga(acnac)3 → Ga(acnac)2 + acnac", "what": "Loss of acnac from tris(4-methylamino-3-penten-2-onato)gallium as a radical, in the gas", "ligands": {"acnac": "4-methylamino-3-penten-2-onato"}, "about": "Each species is calculated as one uncharged molecule in vacuum, in its lowest form found, whatever its form in a real solid, liquid or vapour. Molecules are chosen to fill series, and some have never been made.", "series": ["Loss of acnac from M(acnac)3 as a radical, in the gas", "Loss of X from GaX3 as a radical, in the gas"], "method": {"program": "The DFT code, in Gaussian basis sets, with all electrons and scalar relativity (X2C).", "structures": "Shapes, conformers and spins were searched with the learned potential OrbMol-v2. The lowest few of each spin were then relaxed in PBE0-D3(BJ), which also gave the harmonic vibrations. That used x2c-TZVPPall on C and H, and the energies' basis on other atoms.", "energies": "Single points on those structures, each with a search for lower electronic states, in x2c-TZVPPall (quadruple zeta from K on) with added diffuse functions, and with no counterpoise correction. Open shells are unrestricted, and so is a singlet where that lowers it. Each species has the spin that is lowest in ωB97M-V, which is the main method. ωB97M(2) is a double hybrid.", "thermal_terms": "An ideal gas at 1 bar, of rigid rotors with PBE0-D3(BJ)'s unscaled harmonic vibrations. The entropy of modes under about 100 cm⁻¹ is damped by Grimme's formula. Only one conformer counts, so entropies and free energies of floppy molecules are rough. All the methods share these terms, and the spin–orbit shift.", "charges_and_bond_orders": "Intrinsic charges and spin populations come from the DFT code's own form of intrinsic atomic orbitals, and bond orders are Wiberg–Mayer indices in similar orbitals.", "spin_orbit_coupling": "Only degenerate radicals' first-order lowering is counted, from their PBE0 orbitals, or for a free atom from the DFT code's built-in PBE atom."}, "check_against_measurements": "This reaction counts as unchecked, as the check had too few cases like it. On 36 measured main-group bond enthalpies (nearly all to H, halogens or alkyls, and none of them to Ga or In), ωB97M-V is off by a mean of 10 kJ/mol (3.1%), and passes the marks that were set beforehand.", "check_of_the_search": "Of 139 random reactions that were searched again, with 2.5 times the effort and other random starts, 0 of 263 species and 2 of 32 saddles came out over 4 kJ/mol lower. The largest fall in a barrier was 41 kJ/mol (13%). The reaction enthalpies moved by a mean of 0.1 kJ/mol (0.04%). That leaves out 1 whose repeat hadn't ended.", "doubts": ["Some of these results are doubtful; see the notes after them."], "products_less_reactants": {"enthalpy_at_298_K_kJ_per_mol": {"ωB97M-V": 403.7, "PBE0-D3(BJ)": 339.8, "r²SCAN-D4": 333.2, "ωB97M(2)": 408.4}, "agreement": "The 4 values agree on its sign. They span 75 kJ/mol, or 19% of ωB97M-V's.", "its_parts_kJ_per_mol": {"ωB97M-V electronic energy": 423.1, "spin–orbit shift": 0.0, "PBE0-D3(BJ) zero-point energy": -23.0, "heating to 298 K": 3.6}, "PBE0-D3(BJ)_entropy_at_298_K_J_per_mol_K": 247, "ωB97M-V_Gibbs_energy_at_1_bar_kJ_per_mol": {"298 K": 330, "500 K": 280, "700 K": 232}, "D3(BJ)_dispersion's_part_of_PBE0's_value_kJ_per_mol": 45.9}, "the_broken_bond_in_PBE0-D3(BJ)": {"ligand": "acnac", "binds": "by 2 of its 2 possible donor atoms", "distances_Å": {"Ga–N": 2.049, "Ga–O": 1.994}, "sum_of_those_bonds'_orders": 0.89, "ligand's_intrinsic_charge_e": -0.36, "ligand's_Bader_charge_e": -0.66, "electronic_energy_to_part_the_unrelaxed_fragments_kJ_per_mol": 466, "their_relaxation_afterwards_kJ_per_mol": {"the rest": -52, "the ligand": -55}}, "ceilings_on_the_rate": {"method": "A rough ceiling, as no path was searched: the equilibrium constant, times the rate at which the two products would rejoin if every collision of hard spheres 5 Å across did so, and at most kT/h. A barrier to rejoining, a change of spin or the need to line up makes the real rate lower, perhaps by powers of ten. It's the forward rate alone, in the high-pressure limit, so a small molecule at a reactor's pressure can be far slower, and a surface far faster. The rates aren't checked against measurements, and an error of 10 kJ/mol changes one 8-fold at 300 °C. The methods share their entropies, whose error can be tenfold too, and isn't in the spread.", "200 °C": {"log10_of_the_rate_per_s": {"ωB97M-V": -22.1, "PBE0-D3(BJ)": -15.0, "r²SCAN-D4": -14.3, "ωB97M(2)": -22.6}, "spread_across_methods_in_powers_of_ten": 8.3, "in_ωB97M-V": {"set_by": "the products' parting", "ΔH_kJ_per_mol": 403, "log10_of_the_prefactor_of_exp(−ΔH/RT)_per_s": 22.4}}, "300 °C": {"log10_of_the_rate_per_s": {"ωB97M-V": -14.4, "PBE0-D3(BJ)": -8.5, "r²SCAN-D4": -7.9, "ωB97M(2)": -14.8}, "spread_across_methods_in_powers_of_ten": 6.9, "in_ωB97M-V": {"set_by": "the products' parting", "ΔH_kJ_per_mol": 402, "log10_of_the_prefactor_of_exp(−ΔH/RT)_per_s": 22.3}}, "400 °C": {"log10_of_the_rate_per_s": {"ωB97M-V": -8.9, "PBE0-D3(BJ)": -4.0, "r²SCAN-D4": -3.5, "ωB97M(2)": -9.3}, "spread_across_methods_in_powers_of_ten": 5.8, "in_ωB97M-V": {"set_by": "the products' parting", "ΔH_kJ_per_mol": 401, "log10_of_the_prefactor_of_exp(−ΔH/RT)_per_s": 22.2}}}, "species": [{"species": "Ga(acnac)3", "name": "tris(4-methylamino-3-penten-2-onato)gallium", "formula": "C18H30GaN3O3", "spin": "singlet", "starts_relaxed": {"by the learned potential": 32, "by DFT, until clearly higher": 2}, "in_PBE0-D3(BJ)": {"bonds_to_the_centre": [{"ligand": "acnac", "count": 2, "binds": "by 2 of its 2 possible donor atoms", "distances_Å": {"Ga–N": 2.035, "Ga–O": 1.971}, "sum_of_those_bonds'_orders": 0.92, "ligand's_intrinsic_charge_e": -0.33}, {"ligand": "acnac", "count": 1, "binds": "by 2 of its 2 possible donor atoms", "distances_Å": {"Ga–N": 2.049, "Ga–O": 1.994}, "sum_of_those_bonds'_orders": 0.89, "ligand's_intrinsic_charge_e": -0.36}], "angles_degrees": {"N–Ga–N": [91, 93, 174], "N–Ga–O": [87, 88, 89, 91, 93, 173], "O–Ga–O": [86, 94, 178]}, "centre's_charge_e": {"intrinsic": 1.02, "Bader": 1.97}, "dipole_moment_D": 2.1, "highest_filled_level_eV": -5.58, "orbital_gap_eV": 4.87, "zero_point_energy_kJ_per_mol": 1213.2, "entropy_at_298_K_J_per_mol_K": 775, "strongest_harmonic_infrared_bands_[cm⁻¹,km/mol]": [[1462, 224], [1530, 209], [1578, 675], [1587, 896], [1657, 932]], "atoms_Å": "Ga 0.000 0.000 0.000; C -1.816 -2.594 -2.977; C -0.857 -1.680 -2.268; N -0.940 -1.519 -0.975; C -1.910 -2.286 -0.225; C 0.124 -1.052 -3.071; C 1.189 -0.308 -2.605; C 2.213 0.214 -3.567; O 1.407 -0.022 -1.379; H -1.700 -2.513 -4.055; H -1.643 -3.635 -2.693; H -2.848 -2.356 -2.712; H -1.964 -3.325 -0.560; H -2.911 -1.848 -0.294; H -1.628 -2.278 0.826; H 0.063 -1.218 -4.137; H 2.020 -0.097 -4.592; H 3.203 -0.131 -3.263; H 2.224 1.305 -3.516; C 1.955 -2.063 3.311; C 0.981 -1.261 2.498; N 1.009 -1.326 1.192; C 1.907 -2.258 0.547; C 0.049 -0.473 3.212; C -1.088 0.100 2.663; C -2.085 0.778 3.552; O -1.390 0.080 1.428; H 1.890 -1.800 4.364; H 2.979 -1.904 2.965; H 1.748 -3.132 3.214; H 1.864 -3.252 1.001; H 2.948 -1.916 0.578; H 1.627 -2.349 -0.500; H 0.170 -0.418 4.284; H -2.191 1.816 3.226; H -1.800 0.751 4.602; H -3.060 0.303 3.427; C 1.054 3.804 1.842; C 0.378 2.749 1.014; N 0.975 1.608 0.794; C 2.339 1.427 1.234; C -0.886 3.078 0.474; C -1.539 2.363 -0.516; C -2.789 2.920 -1.128; O -1.159 1.246 -0.995; H 1.909 4.224 1.308; H 1.431 3.386 2.778; H 0.366 4.616 2.067; H 2.768 0.580 0.705; H 2.960 2.300 1.019; H 2.395 1.223 2.310; H -1.317 4.023 0.772; H -3.042 3.906 -0.742; H -2.665 2.974 -2.212; H -3.615 2.232 -0.933"}}, {"species": "Ga(acnac)2", "name": "bis(4-methylamino-3-penten-2-onato)gallium", "formula": "C12H20GaN2O2", "spin": "doublet", "⟨S²⟩_in_ωB97M-V": 0.774, "starts_relaxed": {"by the learned potential": 32, "by DFT, until clearly higher": 1}, "in_PBE0-D3(BJ)": {"bonds_to_the_centre": [{"ligand": "acnac", "count": 2, "binds": "by 2 of its 2 possible donor atoms", "distances_Å": {"Ga–N": 1.88, "Ga–O": 1.833}, "sum_of_those_bonds'_orders": 1.3, "ligand's_intrinsic_charge_e": -0.58}], "angles_degrees": {"N–Ga–N": [114], "N–Ga–O": [102, 103, 112], "O–Ga–O": [114]}, "centre's_charge_e": {"intrinsic": 1.15, "Bader": 1.88}, "centre's_intrinsic_spin_population": 0.0, "dipole_moment_D": 2.99, "highest_filled_level_eV": -2.7, "orbital_gap_eV": 1.08, "zero_point_energy_kJ_per_mol": 799.0, "entropy_at_298_K_J_per_mol_K": 618, "strongest_harmonic_infrared_bands_[cm⁻¹,km/mol]": [[124, 827], [648, 3315], [777, 2474], [1186, 1162], [1210, 2210]], "atoms_Å": "Ga 0.000 0.000 0.000; C 1.735 -3.213 -2.087; C 1.543 -1.971 -1.280; N 0.292 -1.602 -0.940; C -0.842 -2.407 -1.333; C 2.678 -1.230 -0.903; C 2.744 -0.072 -0.154; C 4.048 0.572 0.167; O 1.706 0.573 0.346; H 1.205 -3.161 -3.043; H 1.354 -4.097 -1.565; H 2.791 -3.374 -2.294; H -0.787 -3.423 -0.928; H -1.755 -1.952 -0.949; H -0.944 -2.484 -2.421; H 3.628 -1.625 -1.238; H 4.888 0.025 -0.259; H 4.064 1.599 -0.211; H 4.178 0.634 1.251; C -3.003 2.634 -1.320; C -2.207 1.669 -0.503; N -0.998 1.278 -0.953; C -0.473 1.800 -2.194; C -2.750 1.202 0.707; C -2.196 0.328 1.622; C -2.915 -0.045 2.873; O -1.017 -0.254 1.504; H -2.474 3.583 -1.453; H -3.956 2.844 -0.839; H -3.206 2.245 -2.323; H -1.101 1.544 -3.054; H 0.516 1.378 -2.371; H -0.365 2.889 -2.170; H -3.730 1.584 0.959; H -3.058 -1.129 2.916; H -2.312 0.227 3.745; H -3.884 0.445 2.946"}}, {"species": "acnac", "name": "the neutral radical of the 4-methylamino-3-penten-2-onato ligand", "formula": "C6H10NO", "smiles": "C[N]C(C)=CC(C)=O", "spin": "doublet", "⟨S²⟩_in_ωB97M-V": 0.788}], "notes_on_the_results": {"doubts": ["The DFT code warned of Ga(acnac)2 in ωB97M-V (changed spin), so that method's value is less sure.", "The DFT code warned of Ga(acnac)2 in ωB97M(2) (changed spin), so that method's value is less sure.", "The DFT code warned of Ga(acnac)2 in r²SCAN-D4 (changed spin), so that method's value is less sure."]}, "run_times": ["search over shapes, conformers and spins, with the learned potential OrbMol-v2, 3 runs (18 to 55 atoms): 53 to 982 s each on 4 vCPUs (AMD EPYC, Intel Xeon).", "PBE0-D3(BJ) relaxations and vibrations, in the DFT code (55 atoms): 1,018 s on 32 vCPUs (AMD EPYC).", "single points in four functionals, with PBE0's charges and bond orders, in the DFT code (55 atoms): 418 s on 32 vCPUs (AMD EPYC).", "PBE0-D3(BJ) relaxations and vibrations, in the DFT code (37 atoms): 867 s on 16 vCPUs (AMD EPYC).", "single points in four functionals, with PBE0's charges and bond orders, in the DFT code (37 atoms): 447 s on 16 vCPUs (AMD EPYC).", "PBE0-D3(BJ) relaxations and vibrations, in the DFT code (18 atoms): 93 s on 8 vCPUs (AMD EPYC).", "single points in four functionals, with PBE0's charges and bond orders, in the DFT code (18 atoms): 47 s on 8 vCPUs (AMD EPYC).", "PBE0-D3(BJ) single points of the two unrelaxed fragments, in the DFT code (37 atoms): 27 s on 16 vCPUs (AMD EPYC)."]}